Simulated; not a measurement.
{"formula": "Pd9GaSn2", "space_group": "I4mm", "property": "relaxed structure and formation energy", "method": {"name": "r²SCAN", "program": "dft", "known_error": "On alloys and other crystals with few anions or none in our tests, it missed measured formation enthalpies by 0.05 eV per atom and volumes by 1.5% on average. Its competing phases and elements may have used any of our builds. Put on one zero, their energies agreed within 0.13 meV per atom in nine of ten, but about one magnetic run in fifty ended in another state."}, "notes": ["A learned potential took the relaxation's first steps, and DFT finished it. No distortion of lower symmetry was looked for, except any that an order of spins or orbitals brings, so the crystal may be unstable against one.", "The values with spin–orbit coupling rest on a further run, with no atom moved. All the others leave it out.", "The hull is built from a list of measured and predicted phases of these elements, in the same method. Most of those were relaxed by a learned potential and then loosely by DFT, which in a few left the potential's cell as it was.", "In our tests the cohesive energies of 22 transition metals missed by 0.4 eV per atom on average, and a compound carries its elements' errors in proportion.", "The states at the Fermi level are averaged over about 0.1 eV.", "A label such as Pd1 counts that element's sites, in the structure's order.", "The formation energy is relative to fcc Pd (ferromagnetic in r²SCAN, unlike the real metal; the moments lower that metal by about 10 meV per Pd atom), α-Ga and grey Sn.", "r²SCAN puts grey tin, the reference for Sn, about 0.1 eV per atom too far below white tin, the metal (against the real difference in Mehl et al., arXiv:2010.07168). So a metal's formation energy can be about 0.1 eV too high for each Sn atom, as our fit to measured intermetallics also finds, with a wide scatter. That changes its energy above the hull only where elemental Sn is a competing phase."], "structure": {"cell": {"a": 4.027, "c": 23.047}, "sites": [["Pd", "2a", 0, 0, 0], ["Pd", "2a", 0, 0, 0.1662], ["Pd", "2a", 0, 0, 0.3382], ["Pd", "4b", 0, 0.5, 0.0795], ["Pd", "4b", 0, 0.5, 0.2523], ["Pd", "4b", 0, 0.5, 0.4217], ["Ga", "2a", 0, 0, 0.5006], ["Sn", "2a", 0, 0, 0.6647], ["Sn", "2a", 0, 0, 0.8366]], "relaxed_in": "r²SCAN", "before_relaxation": {"source": "a calculated one, made by putting other elements into a structure from the Materials Project or the Crystallography Open Database and relaxing it with the learned potential PET-OMat", "space_group": "I4mm", "cell": {"a": 4.059, "c": 23.342}, "sites": [["Pd", "2a", 0, 0, 0], ["Pd", "2a", 0, 0, 0.166], ["Pd", "2a", 0, 0, 0.3374], ["Pd", "4b", 0, 0.5, 0.0795], ["Pd", "4b", 0, 0.5, 0.252], ["Pd", "4b", 0, 0.5, 0.4215], ["Ga", "2a", 0, 0, 0.5009], ["Sn", "2a", 0, 0, 0.6647], ["Sn", "2a", 0, 0, 0.8367]]}}, "values": {"formation_energy_eV_per_atom": -0.478, "energy_above_hull_meV_per_atom": 25, "cohesive_energy_eV_per_atom": 4.33, "band_gap_eV": 0.0, "states_at_fermi_level_per_eV_per_atom": 0.38, "unenhanced_sommerfeld_coefficient_mJ_per_K2_per_mol_of_atoms": 0.89, "density_g_per_cm3": 11.24, "volume_Å3_per_atom": 15.57, "magnetic_order": "none", "formation_energy_with_spin_orbit_eV_per_atom": -0.473, "band_gap_with_spin_orbit_eV": 0.0, "states_at_fermi_level_with_spin_orbit_per_eV_per_atom": 0.38, "dimensions_of_bonding": 3, "is_polar": true, "nearest_neighbours_Å": {"Pd–Pd": 2.7, "Pd–Ga": 2.71, "Pd–Sn": 2.8}, "neighbours": {"Pd1": "8 Pd (4 at 2.70 and 4 at 2.72 Å) and 4 Ga at 2.85 Å [cuboctahedron]", "Pd2 and Pd5": "8 Pd at 2.82 to 2.85 Å and 4 Sn at 2.80 to 2.85 Å [cuboctahedron]", "Pd3": "8 Pd (4 at 2.79 and 4 at 2.82 Å) and 4 Sn at 2.85 Å [cuboctahedron]", "Pd4 and Pd6": "2 Ga at 2.71 Å, 8 Pd at 2.70 to 2.85 Å and 2 Sn at 2.81 Å [cuboctahedron]", "Ga": "12 Pd (8 at 2.71 and 4 at 2.85 Å) [cuboctahedron]", "Sn1 and Sn2": "12 Pd at 2.80 to 2.85 Å [cuboctahedron]"}, "shortest_distances_of_other_pairs_Å": {"Ga–Sn": 3.78, "Sn–Sn": 3.96}, "lowest_mixture_of_other_formulas": [{"formula": "Pd3Sn", "space_group": "Pm-3m", "share_of_atoms": 0.6, "formation_energy_eV_per_atom": -0.5, "structure_is_from": "the Materials Project"}, {"formula": "Pd13Ga5", "space_group": "C2/m", "share_of_atoms": 0.3, "formation_energy_eV_per_atom": -0.558, "structure_is_from": "the Materials Project"}, {"formula": "Pd5Sn", "space_group": "Cmme", "share_of_atoms": 0.1, "formation_energy_eV_per_atom": -0.353, "structure_is_by_analogy": true}], "energy_above_that_mixture_meV_per_atom": 25}, "notes_on_the_results": {"notes": ["Another structure of this formula, one from Alexandria in space group P4/mmm, lies 1 meV per atom above the crystal, which counts as a tie, and has nearly the same volume.", "No lower state came from starting with parallel spins."]}, "run_times": {"relaxation_and_ground_state": ["r²SCAN single point, 5 runs (12 atoms): from 13 s (243 k-points, light settings) to 54 s (576 k-points) on 4 vCPUs (Intel Xeon), summing to 2.2 min.", "r²SCAN relaxation (12 atoms, 243 k-points, 5 steps): 20 s on 4 vCPUs (AMD EPYC 9R45).", "r²SCAN single point with band energies (12 atoms, 256 k-points, bands at 106 k-points): 9 s on 16 vCPUs (AMD EPYC).", "r²SCAN single point with density of states (12 atoms, 147 k-points, 1,176-point k-mesh for the density of states): 8 s on 16 vCPUs (AMD EPYC).", "r²SCAN+SOC single point with density of states (12 atoms, 147 k-points, 1,176-point k-mesh for the density of states): 5 s on one H100 GPU.", "Together these used 15 vCPU-minutes and 5 s of an H100."]}}